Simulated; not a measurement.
{"formula": "PdS", "space_group": "P4_2/mmc", "property": "electric field gradients and quadrupole couplings", "method": {"name": "r²SCAN", "program": "dft", "known_error": "In our tests on 74 crystals, 83 quadrupole couplings of various elements lay typically 10% from the measured ones, and within 25% four times in five, though small ones can be far off."}, "notes": ["The gradients are for atoms at rest. Vzz is the tensor's principal value of largest size. A coupling is the size of eQVzz/h, for the isotope's tabulated quadrupole moment Q (Stone, IAEA, INDC(NDS)-0833, 2021)."], "caution": "The crystal's structure or ground state is in some doubt; see the notes after the results.", "values": {"sites": {"Pd": {"Vzz_1e21_V_per_m2": null}, "S": {"Vzz_1e21_V_per_m2": 4.01, "asymmetry": 0.0, "Vzz_axis": "along c", "isotope": "33S", "quadrupole_coupling_size_MHz": 6.73, "highest_NQR_line_MHz": 3.37}}}, "structure": {"cell": {"a": 3.498, "c": 6.164}, "sites": [["Pd", "2c", 0, 0.5, 0], ["S", "2e", 0, 0, 0.25]], "relaxed_in": "r²SCAN", "starting_structure": "a calculated one from the Open Quantum Materials Database"}, "ground_state": {"method": "r²SCAN", "program": "dft", "energy_above_hull_meV_per_atom": 8, "magnetic_order": "none"}, "notes_on_the_results": {"notes": ["In 10²¹ V/m², Vzz comes out as −4.12 (asymmetry 0.42) at Pd. That isn't given as a value, since it's what is left of large parts that cancel, on which our codes have disagreed.", "By Löwdin's projections, S's p orbital along the axis of Vzz holds 1.43 electrons, and the two across it 1.54 each on average. These counts move charge from anions to cations, so they compare only between sites with like neighbours, and to about 0.03 electron. In our tests an imbalance of under 0.2 electron followed the gradient poorly.", "The remaining notes are on the crystal's structure and ground state.", "The crystal's relaxation began in space group C2/c with 4 atoms in the primitive cell, and ended within 0.03 Å of the higher symmetry of space group P4_2/mmc.", "The crystal lies 8 meV per atom above another structure of this formula, a measured one (COD 9013399) in space group P4_2/m.", "The ground state's bands, in r²SCAN, touch or overlap only slightly, and that functional can close a real gap."]}, "run_times": {"this_property": ["r²SCAN single point with electric field gradients, 2 runs (4 atoms): 12 s (5,184 k-points) and 34 s (13,312 k-points) on 16 vCPUs (AMD EPYC).", "r²SCAN single point (4 atoms, 2,800 k-points): 12 s on 16 vCPUs (AMD EPYC).", "Together these used 15 vCPU-minutes."]}}